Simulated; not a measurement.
{"material": "amorphous SiO₂/largely crystalline HfO₂ with an oxide layer of 75% Ca and 25% Sn", "family": "dipole layers between amorphous silica and largely crystalline hafnia", "design": {"dopant": "Sn", "codopant": "Ca", "share": 75}, "added_cations_1e14_per_cm2": {"Ca": 5.44, "Sn": 1.81}, "method": "Learned potentials made this structure. NEP89 quenched the two films, and PET-MAD relaxed them, and then, with every mass set to 25 u, melted the middle of the stack at 5000 K, held it at 3200 K for 4.5 ps, cooled it to 1400 K in 9 ps and then to 100 K, and relaxed it. r²SCAN at 500 eV (PAW, Γ point, dipole correction) then relaxed it for up to 12 steps, towards 0.12 eV/Å. Atoms tagged 0 stayed where the potentials put them, and those tagged 2 moved as one body. The undoped stacks' and crystalline oxides' values were calculated beforehand in the DFT code, with the same PAW files. A threshold shift is the vacuum step of a blank, which is the same stack with a layer of HfO₂, less this stack's.", "check_against_measurements": "This method missed its check: for six elements, differences between mean shifts were 0.32 V off, where 0.25 was allowed and predicting no change gives 0.44. That supports a large change's direction, and not its size. The other quantities are unchecked. No measured shift was compared for Ca. No measured shift was compared for Sn.", "limits": "There is no silicon channel, gate metal or fixed charge, and the layer was put at the interface by hand. The potentials have no explicit long-range electrostatics. PET-MAD's energies favour large dipoles more than r²SCAN's do, so it probably exaggerates differences between layers. The slab's free faces can set its gap. The melt's height is fixed by an assumed volume for each oxide, which the added thickness mostly repeats.", "note": "This is one small glass. Its step scatters from glass to glass by 0.6 to 1.2 V, depending on the layer, so only the mean of many is a prediction. A state's shares are as the DFT code divides it among the atoms, and another division would give other shares.", "zero_of_the_shifts": "The blank only adds HfO₂ to HfO₂, which should shift nothing, yet its vacuum step lies 0.26 ± 0.05 V from that of the stack with no layer, for an unknown cause. So the zero of these shifts is unsure by about that much, and those from the blank were mostly more negative than the measured ones.", "threshold_shift_of_all_cells_V": {"mean": -0.666, "standard_error": 0.08, "cells": 123, "mean_from_the_stack_with_no_layer": -0.394}, "r2SCAN": {"vacuum_step_hafnia_less_silica_eV": -0.605, "slab_gap_eV": 3.009, "highest_filled_state_shares": {"O": 0.93, "Si": 0.03, "Hf": 0.0, "Ca": 0.04, "Sn": 0.0}, "lowest_empty_state_shares": {"O": 0.6, "Si": 0.03, "Hf": 0.02, "Ca": 0.05, "Sn": 0.3}, "threshold_shift_V": -0.45, "largest_force_left_eV_per_angstrom": 0.07, "dopants": {"Ca": {"effective_coordination_number": 4.32, "oxygen_bond_angstrom": 2.33, "share_of_its_oxygens_on_Si": 0.41, "share_of_its_oxygens_on_Hf": 0.64}, "Sn": {"effective_coordination_number": 4.43, "oxygen_bond_angstrom": 1.989, "share_of_its_oxygens_on_Si": 0.38, "share_of_its_oxygens_on_Hf": 0.38}}, "Si_O_Si_bridges": 43, "oxygens_on_one_Si": 10, "O_O_bonds": 0}, "structure_from_the_learned_potentials": {"cell_angstrom": [10.5, 10.5, 29.0], "elements": "O Si O O O Si Si Si Si O O Si O O Si O O Si O O O Si O O O O O Si Si Si O O O O O Si O Si O Si O O O Si Si O O O Si Si O O Si O Si O O O O O O Si O O Si O O O O O O Si Hf O O Hf O Hf O Hf O O Hf O Hf O O O O O Hf Hf Hf O O Hf O O O Hf O Hf O Hf O O O O Hf Hf Hf Hf O Hf O O O Hf O O O O O Hf O Hf O O O O Hf O O O O Hf O O O O O Hf O O Ca O O Ca O O Ca O Ca Ca O Ca O Sn Sn O O O", "tags": "000101101000011110101101111000110100010111000001100111101000011001010111222211211122221111112221221122221111221112222112212122111112211121222211111111111111111111", "positions_angstrom": [[9.705, 2.914, 5.429], [5.353, 4.503, 6.84], [2.316, 9.972, 5.954], [6.143, 3.976, 10.883], [0.91, 6.389, 7.77], [9.047, 6.249, 12.286], [6.527, 9.439, 11.195], [0.956, 6.766, 6.171], [1.253, 7.254, 11.766], [6.154, 0.969, 8.036], [7.594, 1.298, 5.867], [10.492, 2.656, 8.58], [0.578, 3.699, 7.484], [7.441, 8.729, 10.051], [5.983, 2.334, 10.865], [1.392, 7.267, 10.143], [1.676, 10.189, 10.614], [9.18, 1.547, 6.206], [5.36, 10.085, 10.241], [6.654, 5.392, 6.461], [10.272, 7.316, 12.429], [1.688, 10.1, 12.269], [1.204, 1.643, 8.958], [1.259, 3.345, 11.741], [9.553, 4.688, 12.26], [5.807, 1.896, 12.399], [9.52, 0.995, 16.41], [7.882, 5.614, 7.466], [3.874, 9.891, 6.491], [2.011, 6.292, 8.956], [7.948, 6.472, 13.427], [6.201, 6.364, 10.01], [5.508, 2.968, 6.323], [1.794, 5.836, 12.304], [10.183, 0.298, 5.856], [0.75, 9.684, 6.419], [4.953, 0.424, 5.788], [7.604, 7.207, 9.713], [9.308, 1.839, 7.804], [2.358, 4.537, 11.488], [9.684, 0.291, 10.038], [3.709, 4.302, 12.348], [0.666, 5.363, 5.347], [6.073, 1.426, 6.47], [3.725, 6.947, 6.653], [9.153, 5.271, 6.622], [5.13, 4.514, 8.461], [2.375, 4.942, 9.871], [10.146, 3.407, 11.479], [10.303, 4.247, 6.163], [4.221, 5.457, 6.196], [9.951, 3.459, 9.868], [0.708, 0.136, 9.411], [5.846, 8.498, 12.29], [6.29, 4.806, 9.518], [3.804, 10.355, 8.055], [9.354, 2.084, 12.001], [2.442, 7.147, 5.717], [4.506, 8.368, 6.416], [0.769, 9.697, 8.053], [0.193, 8.203, 5.954], [8.278, 1.988, 16.619], [7.682, 10.398, 11.881], [7.91, 7.113, 8.117], [4.909, 0.551, 9.004], [2.106, 8.449, 12.445], [7.689, 4.542, 8.687], [4.725, 1.947, 9.887], [3.37, 6.848, 8.249], [7.413, 1.805, 10.286], [8.61, 6.468, 10.718], [8.604, 0.961, 11.058], [0.895, 6.498, 23.214], [0.886, 2.496, 21.646], [0.894, 5.021, 21.83], [4.393, 1.244, 23.226], [9.536, 3.595, 20.011], [3.785, 1.752, 16.196], [2.644, 5.348, 23.646], [0.763, 2.109, 19.503], [0.838, 3.545, 18.098], [8.381, 3.309, 17.67], [6.142, 3.908, 22.12], [6.145, 0.096, 23.653], [0.891, 1.241, 23.226], [7.891, 10.275, 21.832], [6.154, 1.02, 19.898], [2.77, 3.694, 19.937], [2.646, 1.138, 19.801], [7.18, 1.217, 17.565], [4.338, 2.339, 19.543], [2.703, 10.127, 18.382], [7.893, 6.497, 23.217], [4.389, 7.745, 21.639], [0.893, 10.276, 21.825], [9.707, 4.878, 18.407], [2.641, 2.538, 23.6], [7.888, 2.498, 21.64], [2.636, 0.164, 16.211], [9.876, 9.87, 17.795], [6.145, 7.787, 23.594], [7.892, 1.246, 23.225], [4.394, 10.272, 21.838], [2.643, 3.906, 22.125], [1.232, 8.686, 17.94], [0.312, 10.433, 12.978], [7.724, 8.942, 17.857], [5.492, 4.315, 14.608], [6.142, 9.159, 22.122], [9.642, 9.162, 22.111], [6.081, 10.11, 18.449], [2.61, 4.91, 18.095], [2.594, 6.325, 19.679], [4.393, 6.492, 23.221], [2.636, 7.79, 23.592], [9.635, 2.542, 23.602], [7.888, 7.747, 21.632], [0.912, 7.46, 19.554], [9.618, 6.302, 19.851], [9.644, 5.352, 23.644], [4.392, 5.021, 21.831], [0.951, 0.648, 18.11], [9.643, 7.793, 23.582], [4.432, 7.344, 19.475], [4.389, 2.494, 21.641], [2.641, 9.158, 22.117], [2.65, 8.865, 20.021], [9.404, 1.062, 19.389], [4.429, 0.853, 18.026], [6.214, 8.869, 20.02], [7.915, 7.49, 19.443], [9.644, 0.098, 23.642], [6.143, 5.346, 23.645], [4.298, 6.025, 17.921], [9.705, 8.855, 19.72], [7.789, 2.222, 19.553], [2.638, 0.096, 23.645], [8.191, 6.122, 17.659], [7.892, 5.025, 21.829], [0.895, 7.747, 21.628], [6.14, 2.538, 23.595], [9.641, 3.91, 22.125], [6.116, 3.571, 19.83], [2.388, 5.406, 16.012], [4.134, 9.01, 13.638], [7.863, 2.587, 15.169], [2.837, 2.917, 14.905], [5.768, 6.155, 12.622], [2.888, 0.261, 13.096], [4.118, 6.722, 14.048], [1.312, 7.437, 16.077], [6.25, 6.408, 19.591], [0.995, 1.062, 14.696], [6.155, 4.864, 17.939], [9.888, 8.639, 16.183], [8.117, 7.533, 15.821], [4.464, 8.841, 18.062], [3.489, 4.84, 14.436], [6.176, 2.527, 14.181], [4.023, 3.312, 17.65], [0.761, 6.103, 17.895], [5.322, 1.089, 15.182]]}, "structure_after_r2SCAN": {"cell_angstrom": [10.5, 10.5, 29.0], "elements": "O Si O O O Si Si Si Si O O Si O O Si O O Si O O O Si O O O O O Si Si Si O O O O O Si O Si O Si O O O Si Si O O O Si Si O O Si O Si O O O O O O Si O O Si O O O O O O Si Hf O O Hf O Hf O Hf O O Hf O Hf O O O O O Hf Hf Hf O O Hf O O O Hf O Hf O Hf O O O O Hf Hf Hf Hf O Hf O O O Hf O O O O O Hf O Hf O O O O Hf O O O O Hf O O O O O Hf O O Ca O O Ca O O Ca O Ca Ca O Ca O Sn Sn O O O", "tags": "000101101000011110101101111000110100010111000001100111101000011001010111222211211122221111112221221122221111221112222112212122111112211121222211111111111111111111", "positions_angstrom": [[9.705, 2.914, 5.429], [5.353, 4.503, 6.84], [2.316, 9.972, 5.954], [6.208, 3.939, 10.85], [0.91, 6.389, 7.77], [9.093, 6.205, 12.181], [6.524, 9.454, 11.222], [0.956, 6.766, 6.171], [1.294, 7.197, 11.757], [6.154, 0.969, 8.036], [7.594, 1.298, 5.867], [10.492, 2.656, 8.58], [0.578, 3.699, 7.484], [7.447, 8.712, 10.099], [6.007, 2.308, 10.761], [1.406, 7.25, 10.138], [1.782, 10.097, 10.487], [9.18, 1.547, 6.206], [5.386, 10.104, 10.235], [6.654, 5.392, 6.461], [10.312, 7.26, 12.412], [1.802, 10.027, 12.132], [1.204, 1.643, 8.958], [1.289, 3.284, 11.69], [9.6, 4.656, 12.23], [5.729, 1.796, 12.239], [9.76, 0.699, 15.951], [7.882, 5.614, 7.466], [3.874, 9.891, 6.491], [2.011, 6.292, 8.956], [7.939, 6.434, 13.254], [6.24, 6.353, 10.029], [5.508, 2.968, 6.323], [1.817, 5.758, 12.251], [10.183, 0.298, 5.856], [0.75, 9.684, 6.419], [4.953, 0.424, 5.788], [7.635, 7.211, 9.708], [9.308, 1.839, 7.804], [2.374, 4.48, 11.395], [9.722, 0.261, 10.032], [3.784, 4.249, 12.135], [0.666, 5.363, 5.347], [6.073, 1.426, 6.47], [3.725, 6.947, 6.653], [9.153, 5.271, 6.622], [5.13, 4.514, 8.461], [2.345, 4.906, 9.796], [10.175, 3.368, 11.456], [10.303, 4.247, 6.163], [4.221, 5.457, 6.196], [9.95, 3.465, 9.855], [0.739, 0.124, 9.397], [5.837, 8.522, 12.312], [6.301, 4.8, 9.51], [3.804, 10.355, 8.055], [9.364, 2.065, 11.974], [2.442, 7.147, 5.717], [4.506, 8.368, 6.416], [0.769, 9.697, 8.053], [0.193, 8.203, 5.954], [8.52, 1.678, 16.175], [7.707, 10.397, 11.894], [7.91, 7.113, 8.117], [4.909, 0.551, 9.004], [2.159, 8.377, 12.427], [7.689, 4.542, 8.687], [4.721, 1.974, 9.806], [3.37, 6.848, 8.249], [7.452, 1.761, 10.232], [8.716, 6.444, 10.61], [8.632, 0.93, 11.039], [1.156, 6.095, 22.708], [1.147, 2.093, 21.14], [1.155, 4.618, 21.325], [4.654, 0.841, 22.721], [9.804, 3.209, 19.515], [4.009, 1.381, 15.774], [2.905, 4.944, 23.141], [1.043, 1.757, 18.99], [1.07, 3.194, 17.589], [8.619, 2.985, 17.211], [6.403, 3.504, 21.614], [6.406, -0.307, 23.147], [1.152, 0.838, 22.72], [8.152, 9.872, 21.326], [6.43, 0.632, 19.426], [2.982, 3.28, 19.447], [2.899, 0.742, 19.306], [7.419, 0.886, 17.086], [4.605, 1.958, 19.058], [2.972, 9.74, 17.9], [8.154, 6.094, 22.711], [4.65, 7.342, 21.133], [1.154, 9.873, 21.319], [9.941, 4.544, 17.939], [2.902, 2.135, 23.095], [8.149, 2.094, 21.135], [3.0, -0.323, 15.692], [10.16, 9.538, 17.33], [6.406, 7.384, 23.088], [8.153, 0.843, 22.719], [4.655, 9.869, 21.332], [2.904, 3.502, 21.619], [1.486, 8.341, 17.461], [0.407, 10.4, 12.772], [7.996, 8.624, 17.384], [5.694, 4.134, 14.45], [6.403, 8.756, 21.616], [9.903, 8.759, 21.605], [6.347, 9.747, 17.973], [2.824, 4.547, 17.668], [2.842, 5.94, 19.219], [4.654, 6.089, 22.716], [2.897, 7.387, 23.086], [9.896, 2.138, 23.097], [8.149, 7.344, 21.126], [1.155, 7.092, 19.066], [9.845, 5.93, 19.402], [9.905, 4.949, 23.139], [4.653, 4.618, 21.326], [1.266, 0.343, 17.518], [9.904, 7.389, 23.076], [4.679, 6.966, 18.963], [4.65, 2.09, 21.136], [2.902, 8.755, 21.611], [2.927, 8.466, 19.513], [9.685, 0.697, 18.85], [4.692, 0.485, 17.565], [6.466, 8.475, 19.517], [8.158, 7.113, 18.95], [9.905, -0.306, 23.136], [6.404, 4.943, 23.139], [4.508, 5.659, 17.401], [9.972, 8.485, 19.226], [8.052, 1.856, 19.069], [2.899, -0.308, 23.14], [8.447, 5.803, 17.184], [8.153, 4.621, 21.323], [1.156, 7.343, 21.122], [6.401, 2.135, 23.09], [9.902, 3.506, 21.62], [6.377, 3.187, 19.304], [2.436, 5.016, 15.639], [4.148, 9.014, 13.758], [8.135, 2.333, 14.737], [3.107, 2.626, 14.551], [5.772, 6.202, 12.504], [3.011, 0.204, 12.902], [4.159, 6.565, 13.966], [1.536, 7.11, 15.575], [6.492, 6.026, 19.053], [1.117, 0.959, 14.504], [6.389, 4.514, 17.377], [10.152, 8.349, 15.716], [8.317, 7.328, 15.416], [4.742, 8.473, 17.552], [3.688, 4.594, 14.21], [6.376, 2.362, 13.944], [4.258, 2.946, 17.193], [0.982, 5.769, 17.458], [5.608, 0.802, 14.836]]}, "run_times": ["melt and quench of 2 cells with the learned potential PET-MAD, 64 runs (162 atoms): 1,901 to 6,134 s each on 4 vCPUs (AMD EPYC, Intel Xeon).", "r²SCAN relaxation, 128 runs (162 atoms): 123 to 1,045 s each on 16 vCPUs (AMD EPYC, Intel Xeon).", "HSE06 single point, 4 runs (162 atoms): 644 to 1,051 s each on 16 vCPUs (Intel Xeon)."]}